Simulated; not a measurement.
{"formula": "C4H14Cl4N2Pd", "space_group": "P2_1/c", "property": "electric field gradients and quadrupole couplings", "method": {"name": "r²SCAN+rVV10", "program": "dft", "known_error": "In our tests on 74 crystals, 83 quadrupole couplings of various elements lay typically 10% from the measured ones, and within 25% four times in five, though small ones can be far off."}, "notes": ["The gradients are for atoms at rest. Vzz is the tensor's principal value of largest size. A coupling is the size of eQVzz/h, for the isotope's tabulated quadrupole moment Q (Stone, IAEA, INDC(NDS)-0833, 2021). A site's number counts its element's sites in the structure's order.", "Our tests had no ²H, and no ¹⁴N in a molecule. Where water or a CH₃, NH₃ or NH₄ group turns, a measured coupling is an average, and can be far smaller."], "caution": "Some of these results are doubtful; see the notes after them.", "values": {"sites": {"N": {"Vzz_1e21_V_per_m2": 1.43, "asymmetry": 0.33, "isotope": "14N", "quadrupole_coupling_size_MHz": 0.707, "highest_NQR_line_MHz": 0.589}, "H1": {"Vzz_1e21_V_per_m2": 2.97, "asymmetry": 0.03, "isotope": "2H", "quadrupole_coupling_size_MHz": 0.205, "highest_NQR_line_MHz": 0.155}, "H2": {"Vzz_1e21_V_per_m2": 2.83, "asymmetry": 0.03, "isotope": "2H", "quadrupole_coupling_size_MHz": 0.196, "highest_NQR_line_MHz": 0.148}, "H3": {"Vzz_1e21_V_per_m2": 2.72, "asymmetry": 0.03, "isotope": "2H", "quadrupole_coupling_size_MHz": 0.188, "highest_NQR_line_MHz": 0.142}, "H4": {"Vzz_1e21_V_per_m2": 2.67, "asymmetry": 0.08, "isotope": "2H", "quadrupole_coupling_size_MHz": 0.185, "highest_NQR_line_MHz": 0.142}, "H5": {"Vzz_1e21_V_per_m2": 2.73, "asymmetry": 0.04, "isotope": "2H", "quadrupole_coupling_size_MHz": 0.189, "highest_NQR_line_MHz": 0.143}, "H6": {"Vzz_1e21_V_per_m2": 2.69, "asymmetry": 0.07, "isotope": "2H", "quadrupole_coupling_size_MHz": 0.186, "highest_NQR_line_MHz": 0.143}, "H7": {"Vzz_1e21_V_per_m2": 2.71, "asymmetry": 0.06, "isotope": "2H", "quadrupole_coupling_size_MHz": 0.187, "highest_NQR_line_MHz": 0.143}, "Pd": {"Vzz_1e21_V_per_m2": null}, "C1": {"Vzz_1e21_V_per_m2": 4.19, "asymmetry": 0.2}, "C2": {"Vzz_1e21_V_per_m2": -0.68, "asymmetry": 0.96}, "Cl1": {"Vzz_1e21_V_per_m2": 16.7, "asymmetry": 0.28, "Vzz_axis": "towards a neighbouring Pd", "isotope": "35Cl", "quadrupole_coupling_size_MHz": 33.0, "highest_NQR_line_MHz": 16.7}, "Cl2": {"Vzz_1e21_V_per_m2": 16.7, "asymmetry": 0.17, "Vzz_axis": "towards a neighbouring Pd", "isotope": "35Cl", "quadrupole_coupling_size_MHz": 33.0, "highest_NQR_line_MHz": 16.6}}}, "structure": {"cell": {"a": 9.014, "b": 7.552, "c": 7.683, "beta": 104.04}, "sites": [["N", "4e", 0.2204, 0.0418, 0.5648], ["H", "4e", 0.1498, 0.0506, 0.6515], ["H", "4e", 0.1599, 0.5174, 0.948], ["H", "4e", 0.2445, 0.1715, 0.5374], ["H", "4e", 0.3178, 0.6919, 0.1793], ["H", "4e", 0.3978, 0.6447, 0.894], ["H", "4e", 0.4177, 0.0019, 0.7705], ["H", "4e", 0.4495, 0.1825, 0.4185], ["Pd", "2a", 0, 0, 0], ["C", "4e", 0.3598, 0.5641, 0.1465], ["C", "4e", 0.4629, 0.586, 0.0194], ["Cl", "4e", 0.0335, 0.7064, 0.7316], ["Cl", "4e", 0.2643, 0.0395, 0.0544]], "relaxed_in": "r²SCAN+rVV10", "starting_structure": "a measured one from the Crystallography Open Database"}, "ground_state": {"method": "r²SCAN+rVV10", "program": "dft", "energy_above_hull_meV_per_atom": 45, "magnetic_order": "none"}, "notes_on_the_results": {"notes": ["In 10²¹ V/m², Vzz comes out as −19.2 (asymmetry 0.03) at Pd. That isn't given as a value, since it's what is left of large parts that cancel, on which our codes have disagreed.", "By Löwdin's projections, Cl1's p orbital along the axis of Vzz holds 1.65 electrons, and the two across it 1.93 each on average; Cl2's p orbital along the axis of Vzz holds 1.66 electrons, and the two across it 1.94 each on average. These counts move charge from anions to cations, so they compare only between sites with like neighbours, and to about 0.03 electron. In our tests such counts followed large changes of a gradient, but not always those of about 10%.", "Where the asymmetry is near 1, Vzz's sign and axis say little.", "The remaining notes are on the crystal's structure and ground state.", "In our tests on crystals of molecules, so narrow a gap in r²SCAN+rVV10 was typically 25 to 40% narrower than HSE06's."]}, "run_times": {"this_property": ["r²SCAN+rVV10 single point with electric field gradients (50 atoms, 80 k-points): 12 s on 16 vCPUs (AMD EPYC).", "r²SCAN+rVV10 single point (50 atoms, 80 k-points): 20 s on 16 vCPUs (AMD EPYC).", "Together these used 8.5 vCPU-minutes."]}}